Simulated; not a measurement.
{"formula": "MgTi2CoIr2Ga2", "space_group": "P-4m2", "property": "Bader charges", "method": {"name": "r²SCAN, with Bader's analysis of the density", "program": "our DFT code", "known_error": "In our tests on over 100 crystals, our DFT code's and VASP's mean charges of an element differed by 0.01 e in the median, and by about 0.3 e at most, in perchlorates, where our DFT code's match a calculation with all the electrons."}, "notes": ["Sites are numbered by element in the order of the structure's list, and are given only where an element's atoms differ by 0.05 e or more.", "A Bader charge is not an oxidation state: in a salt it's usually smaller, and in an alloy it also counts how the atoms share the space.", "Our own script averages the atoms' charges, and gives any maximum of the density on a bond between two like atoms of a non-metal or metalloid to those atoms.", "Electrons between the atoms, as in an electride, count as an atom's unless the density has a maximum there.", "The values leave out spin–orbit coupling.", "The remaining notes are on the crystal's structure and ground state.", "r²SCAN puts the magnetic metals Cr, Fe and Co too low in energy beside many of their compounds, so one that has been made can seem unstable, most of all where that element is among its competing phases.", "r²SCAN can give a metal moments that are too large, or that the real one lacks, and can choose the wrong order."], "structure": {"cell": {"a": 4.303, "c": 6.181}, "sites": [["Mg", "1a", 0, 0, 0], ["Ti", "2g", 0, 0.5, 0.2644], ["Co", "1c", 0.5, 0.5, 0.5], ["Ir", "1b", 0.5, 0.5, 0], ["Ir", "1d", 0, 0, 0.5], ["Ga", "2g", 0, 0.5, 0.7406]], "relaxed_in": "r²SCAN", "starting_structure": "a calculated one from the Open Quantum Materials Database"}, "values": {"mean_charges_e": {"Mg": 1.58, "Ti": 1.37, "Co": -0.12, "Ir": -2.17, "Ga": 0.07}, "charges_of_unlike_sites_e": {"Ir1": -2.3, "Ir2": -2.03}, "mean_basin_volumes_Å3": {"Mg": 5.2, "Ti": 9.8, "Co": 12.7, "Ir": 24.5, "Ga": 13.9}}, "ground_state": {"method": "r²SCAN", "program": "our DFT code", "energy_above_hull_meV_per_atom": 57, "magnetic_order": "antiferromagnetic"}, "run_times": {"this_property": ["Our DFT code, r²SCAN single point with Bader charges (16 atoms, 392 k-points, spin-polarised): 72 s on 16 vCPUs (AMD EPYC)."]}}